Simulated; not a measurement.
{"formula": "Mo3Cr", "space_group": "Fm-3m", "property": "relaxed structure and formation energy", "method": {"name": "r²SCAN", "program": "dft", "known_error": "On magnetic metals in our tests, it missed measured formation enthalpies by 0.08 eV per atom and volumes by 2% on average. Its competing phases and elements may have used any of our builds. Put on one zero, their energies agreed within 0.13 meV per atom in nine of ten, but about one magnetic run in fifty ended in another state."}, "notes": ["A learned potential took the relaxation's first steps, and DFT finished it. No distortion of lower symmetry was looked for, except any that an order of spins or orbitals brings, so the crystal may be unstable against one.", "The hull is built from a list of measured and predicted phases of these elements, in the same method. Most of those were relaxed by a learned potential and then loosely by DFT, which in a few left the potential's cell as it was.", "In our tests the cohesive energies of 22 transition metals missed by 0.4 eV per atom on average, and a compound carries its elements' errors in proportion.", "The states at the Fermi level are averaged over about 0.1 eV.", "A label such as Mo1 counts that element's sites, in the structure's order.", "The formation energy is relative to bcc Mo and antiferromagnetic bcc Cr.", "Our list of phases has no other structure of this formula, so none was compared.", "r²SCAN puts the magnetic metals Cr, Fe and Co too low in energy beside many of their compounds, so one that has been made can seem unstable, most of all where that element is among its competing phases. In our tests, the formation energies of CoSb, Co₂P, Zr₂Co, HfCo₂, FeGe, FeSi and Cr₃Si lay about 0.1 to 0.2 eV per atom above measured ones, but those of Pt's alloys with Cr or Fe (CrPt₃, FePt, FePt₃ and Fe₃Pt) lay about as far below.", "r²SCAN can give a metal moments that are too large, or that the real one lacks, and can choose the wrong order."], "structure": {"cell": {"a": 6.181}, "sites": [["Mo", "4a", 0, 0, 0], ["Mo", "8c", 0.25, 0.25, 0.25], ["Cr", "4b", 0.5, 0.5, 0.5]], "relaxed_in": "r²SCAN", "before_relaxation": {"source": "a calculated one from the Alexandria database", "space_group": "Fm-3m", "cell": {"a": 6.194}, "sites": [["Mo", "4a", 0, 0, 0], ["Mo", "8c", 0.25, 0.25, 0.25], ["Cr", "4b", 0.5, 0.5, 0.5]]}}, "values": {"formation_energy_eV_per_atom": 0.116, "energy_above_hull_meV_per_atom": 116, "cohesive_energy_eV_per_atom": 4.98, "band_gap_eV": 0.0, "states_at_fermi_level_per_eV_per_atom": 0.48, "unenhanced_sommerfeld_coefficient_mJ_per_K2_per_mol_of_atoms": 1.14, "density_g_per_cm3": 9.56, "volume_Å3_per_atom": 14.76, "magnetic_order": "ferrimagnetic", "kind_of_order_is_decided_in_this_method": true, "net_moment_μB_per_formula_unit": 0.32, "dimensions_of_bonding": 3, "is_polar": false, "nearest_neighbours_Å": {"Mo–Cr": 2.68, "Mo–Mo": 2.68}, "neighbours": {"Mo1": "8 Mo at 2.68 Å and 6 Cr at 3.09 Å", "Mo2": "4 Cr at 2.68 Å and 10 Mo (4 at 2.68 and 6 at 3.09 Å)", "Cr": "14 Mo (8 at 2.68 and 6 at 3.09 Å)"}, "lowest_mixture_of_other_formulas": [{"formula": "Mo", "share_of_atoms": 0.75}, {"formula": "Cr", "share_of_atoms": 0.25}], "energy_above_that_mixture_meV_per_atom": 116}, "run_times": {"relaxation_and_ground_state": ["The learned potential PET-OMat, first guess at the structure, which DFT may not use (4 atoms): 8 s on 4 vCPUs (Intel Xeon).", "r²SCAN single point, 5 runs (spin-polarised): from 9 s (4 atoms, 6×6×6 k-mesh) to 43 s (8 atoms, 512 k-points, light settings) on 4 vCPUs (AMD EPYC), summing to 1.9 min.", "r²SCAN relaxation, 2 runs (4 atoms, spin-polarised, 6 steps): 10 s (8×8×8 k-mesh) and 11 s (9×9×9 k-mesh) on 4 vCPUs (AMD EPYC).", "r²SCAN relaxation, 2 runs (4 atoms, 15×15×15 k-mesh, spin-polarised): 7 s (5 steps) and 9 s (6 steps) on 16 vCPUs (AMD EPYC).", "r²SCAN single point, 11 runs (light settings): from 5 s (4 atoms, 9×9×9 k-mesh) to 25 s (8 atoms, 432 k-points, spin-polarised) on 4 vCPUs (AMD EPYC), summing to 2.3 min.", "r²SCAN single point with band energies (4 atoms, 15×15×15 k-mesh, bands at 132 k-points, spin-polarised): 16 s on 4 vCPUs (AMD EPYC).", "Together these used 24 vCPU-minutes."]}}